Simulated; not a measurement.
{"step": "HCN* → CN* + H*", "covered_by": "Al(CH3)*, 7 in the cell, or 7.5 a nm²", "face": "NiAl(110)", "about": "Part of a network of reactions for the thermal atomic layer deposition of NiAl on itself. The slab was cut from the crystal at rev-vdW-DF2's lattice (a = 2.881 Å), and is 6.2 Å thick, with its lowest 50% of atoms held and Al and Ni outermost. In rev-vdW-DF2 it had the lowest surface energy of 8 endings of 5 low-index faces that aren't polar, each in its smallest cell, at chemical potentials midway between those of the film's equilibria with its two neighbouring solids. In rev-vdW-DF2's tests of this slab with Cl, CO and an adatom, a finer k-mesh than the energies' moved an energy of adsorption by up to 0.02 eV (1.2%), a wider cell (where the site was the same) by 0.01 eV (1.1%), and more held layers by 0.04 eV (2.9%), where the percentages are of those energies' mean size.", "method": "Plane-wave PAW DFT in our DFT code. rev-vdW-DF2 made the structures and vibrations, from starts that learned potentials proposed, and r²SCAN+rVV10, optB88-vdW and RPBE are single points on those structures. optB88-vdW is close kin to rev-vdW-DF2, so their agreement shows little. RPBE has no dispersion, so it binds large fragments too weakly, to the slab and to each other. A star marks what is adsorbed. Energies are electronic, with no zero-point energy unless they say so. PET-MAD ran with D3 dispersion. The slab is Al32Ni32, with its lowest 32 atoms held, in a cell of 0.94 nm² by 25 Å, with a dipole correction. Its k-mesh is 2×2 shifted for structures and 3×3 for energies, which are extrapolated from a Gaussian smearing of 0.2 eV. Each energy had a search for lower electronic states. rev-vdW-DF2's also tested for a magnet, and the other methods have spin only where it found one. In a bond or a structure the slab's atoms are marked (s) and the layer's (l), and z is from the slab's highest atom under the layer alone. Atoms count as bonded within 1.22 times the sum of their covalent radii plus 0.1 Å, and hollows of different stacking aren't told apart. Wavenumbers are with the slab held still, so by the reduced mass the stretch of a bond to one of its atoms is too low, by up to about half where that atom is much the lighter. The layer is held still too, so the stretch of a heavy atom's bond to one of its light atoms can be several times too low. The layer's copies are spectators, and whatever the equation names is added to them. Every structure has that same count, which stay whole on the slab but are arranged anew, and its energy is taken against the layer alone, as its own search arranged it, which needn't be the lowest way. What is added can squeeze the spectators into the rest of a small cell, which can cost more than on a wide face at this coverage. Only a metal atom that is added, bare or in a complex, may bond to spectators, and not if one of its ligands is their like. Any other bond to one counts as another species, and so as another step. Whether such a layer would form, or last at a process's temperature, isn't tested here. Each reactant and product is at its lowest found, in a cell of its own with the whole layer.", "the_layer_alone_in_rev-vdW-DF2": {"copies_by_their_bonds": {"Al to 2 Al and 2 Ni": 7}, "contacts_of_bonding_length_between_copies": {"Al–Al": 6}}, "search": "The learned potential PET-MAD began 36 scans and 80 guesses with the bonds half made, tried tops in 96 further arrangements of the spectators, and refined the lowest. DFT tried 2 of its lowest paths, and a lower one may exist. Moves between sites, of the spectators too, are taken to be faster than the step.", "known_errors": ["Against 15 barriers of small molecules on Ru, Rh, Ir and NiAl, derived from measurements (three are those of functionals that match molecular beams, one of them RPBE), the mean absolute error was 0.41 eV (46% of the mean size) in rev-vdW-DF2, 0.50 (55%) in r²SCAN+rVV10, 0.35 (39%) in optB88-vdW and 0.16 (18%) in RPBE. On average rev-vdW-DF2 put the 7 from the gas 0.56 eV (77%) too low, the 5 splittings on the surface 0.29 eV (31%) too low and the 3 recombinations 0.28 eV (22%) too high. In rev-vdW-DF2, 29 differences between them of over 0.2 eV (0.87 on average) were 58% off, and 86% had the right sign. So rev-vdW-DF2 missed our pass mark (0.2 eV and 25%, with differences under 50% off and 85% right in sign). RPBE met it. Trends between faces are barely tested. No measured case had a halogen, a precursor or a large ligand, or was on Mo or a silicide.", "That check is of clean faces. Among spectators only two values were checked, water's binding among O on Ru and CO's barrier to burning among O on Rh (with 0.44 of a layer, against the measured 0.5), and the mean absolute error was 0.18 eV (20% of the mean size) in rev-vdW-DF2, 0.33 (37%) in r²SCAN+rVV10, 0.18 (21%) in optB88-vdW and 0.27 (30%) in RPBE. These are too few for a pass.", "A lower arrangement may exist. A fragment that is no step's reactant has seldom had such a start.", "Of 161 random states and tops on covered faces, a search twice as long from another seed found one lower by over 0.1 eV for 29 (18%), by 1.12 eV at most, and only a higher one for 25. It found one for 1 of the 2 that had none.", "In 14 random cases with no spin in the narrower cells, VASP's r²SCAN+rVV10 gave the saddles' heights over their two ends within 0.008 eV of this program's on average (1.0% of their mean size), and 0.04 eV at worst."], "outcome": "The top is a saddle that was converged on DFT's forces, with a negative curvature along its mode. DFT relaxations from its two sides gave the structures before and after it. Those could stop at 0.05 eV/Å, so either may be a shelf and no true minimum.", "top_above_the_reactants_eV": {"covered": {"rev-vdW-DF2": 1.98, "r²SCAN+rVV10": 2.09, "optB88-vdW": 2.06, "RPBE": 1.76, "range": "0.33 eV, 17% of their mean size (0.11 eV without RPBE)"}, "clean": {"rev-vdW-DF2": 1.02, "r²SCAN+rVV10": 1.09, "optB88-vdW": 1.05, "RPBE": 1.08}}, "top_above_the_free_molecule_eV": {"covered": {"rev-vdW-DF2": 1.52, "r²SCAN+rVV10": 1.45, "optB88-vdW": 1.64, "RPBE": 2.31, "range": "0.86 eV, 50% of their mean size (0.19 eV without RPBE)", "signs": "agree"}, "clean": {"rev-vdW-DF2": -0.2, "r²SCAN+rVV10": -0.43, "optB88-vdW": -0.12, "RPBE": 0.67}}, "rise_of_the_top_from_the_clean_face_eV": {"rev-vdW-DF2": 1.72, "r²SCAN+rVV10": 1.88, "optB88-vdW": 1.76, "RPBE": 1.65, "range": "0.23 eV, 13% of their mean size (0.16 eV without RPBE)", "signs": "agree"}, "rates": {"about": "By transition-state theory, at kT/h over the highest in free energy of the top and the two sides, with no tunnelling, diffusion or count of equivalent paths. Where two fragments meet, a constant is per site, and is to be multiplied by both coverages. The adsorbate's atoms vibrate harmonically on a rigid slab, with imaginary modes and those under 50 cm⁻¹ raised to that, which understates the entropy of what is loosely bound. They leave out the layer's own vibrations and the entropy of its arrangements. The products apart have no energy here, so no rise to them is counted.", "°C": [200, 300, 400], "forward": {"rev-vdW-DF2_zero_point_change_to_the_top_eV": -0.13, "rev-vdW-DF2_prefactor_over_the_top_at_300_°C_per_s": "4.3e+13", "log10_rate_constant_per_s": {"rev-vdW-DF2": [-6.2, -2.7, -0.2], "r²SCAN+rVV10": [-7.3, -3.6, -1.0], "optB88-vdW": [-7.1, -3.4, -0.8], "RPBE": [-3.8, -0.7, 1.5], "range": [3.5, 2.9, 2.5], "range_without_RPBE": [1.1, 0.9, 0.8]}}, "from_the_gas": {"about": "Of an ideal gas that is trapped at every collision, and then either leaves or takes this step, on 15 sites a nm². It assumes a free way to where the path begins, which may be a ready hole in the layer, so the real chance may be orders of magnitude lower.", "collisions_per_site_and_s_at_10_Pa": [16000.0, 14000.0, 13000.0], "log10_chance_per_collision_if_the_way_in_is_free": {"rev-vdW-DF2": [-18.6, -15.8, -13.8], "r²SCAN+rVV10": [-17.8, -15.2, -13.3], "optB88-vdW": [-19.9, -16.9, -14.7], "RPBE": [-27.0, -22.8, -19.8], "range": [9.2, 7.6, 6.5], "range_without_RPBE": [2.1, 1.7, 1.4]}}}, "in_rev-vdW-DF2": {"apart": {"HCN*": "C to 1 Al and 2 Ni; N to 1 Al and 2 Ni", "H*": "H to 2 Ni"}, "along_the_path": {"before": {"eV_against_the_top_on_the_structures_mesh": 0.0, "parting_C1–H2_Å": 1.23, "bonded": "C to 2 Ni; H to 1 Ni"}, "top": {"eV_against_the_top_on_the_structures_mesh": 0.0, "parting_C1–H2_Å": 1.3, "bonded": "C to 2 Ni; H to 1 Ni"}, "after": {"eV_against_the_top_on_the_structures_mesh": -0.89, "parting_C1–H2_Å": 2.73, "bonded": "C to 1 Al and 2 Ni; H to 2 Ni"}}, "at_the_top": {"bonds_to_the_slab_Å": {"C1–Ni(s)": [1.89, 2.15], "H2–Ni(s)": [1.59]}, "own_bonds_Å": {"C1–H2": 1.3, "C1–N3": 1.21}, "bader_charge_e": -0.67, "bader_charges_e": {"C1": 0.39, "H2": 0.04, "N3": -1.1}, "work_function_eV": {"the_layer_alone": 4.16, "with_it": 4.5}, "wavenumbers_cm-1": "36 72 269 286 295 333 838 1697 1834", "to_the_nearest_spectators_Å": ["H2–H(l) 2.81", "H2–H(l) 2.81", "N3–H(l) 2.82"], "structure_Å": "C1 0.00 0.00 1.39; H2 0.76 1.06 1.52; N3 -0.48 -0.67 2.28; Ni(s) 0.70 0.98 -0.07; Ni(s) -0.86 -1.23 -0.14; H(l) 2.94 0.70 3.26; H(l) -0.30 3.00 3.26; H(l) -1.81 1.44 3.60"}}, "notes": ["In RPBE the reactant lies above the free molecule at this structure, so barriers and rates from that state mean little there."], "doubts": ["Some of these results are doubtful; see the notes after them."], "notes_on_the_results": {"doubts": ["In rev-vdW-DF2 1 of 3 starts of HCN* didn't stay as they were. The lowest of those bonded to a spectator, or changed or pushed off one, 0.83 eV below the given state, which may be short-lived.", "On a rigid slab the saddle has no imaginary mode, so its lowest one is left out of the rates."]}, "run_times": ["a search for a fragment's layers with the learned potential PET-MAD (119 atoms): 1,716 s on 16 vCPUs (AMD EPYC).", "anneals by molecular dynamics, and relaxations with a learned potential, and not DFT (99 atoms): 144 s on one shared H100.", "relaxations with a learned potential, and not DFT (99 atoms): 2 s on one shared H100.", "rev-vdW-DF2 relaxation of a slab in our DFT code, 4 runs (99 atoms): 70 to 187 s each on 16 vCPUs (AMD EPYC, Intel Xeon).", "rev-vdW-DF2 single point on a slab in our DFT code, with a search for lower electronic states, 3 runs (99 to 102 atoms): 36 to 195 s each on 16 vCPUs (AMD EPYC).", "a search for a fragment's poses with the learned potential PET-MAD (67 atoms): 108 s on 16 vCPUs (AMD EPYC).", "a search for a step's saddles with the learned potential PET-MAD, 2 runs (67 to 102 atoms): 628 to 1,277 s each on 16 vCPUs (AMD EPYC).", "a search for a fragment's poses among spectators with the learned potential PET-MAD (102 atoms): 569 s on 16 vCPUs (Intel Xeon).", "rev-vdW-DF2 search for a saddle and its ends in our DFT code, with the learned potential PET-MAD choosing the steps (102 atoms): 538 s on 16 vCPUs (AMD EPYC).", "r²SCAN+rVV10 single point on a slab in our DFT code, with a search for lower electronic states, 2 runs (99 to 102 atoms): 97 to 129 s each on 16 vCPUs (AMD EPYC).", "optB88-vdW single point on a slab in our DFT code, with a search for lower electronic states, 2 runs (99 to 102 atoms): 33 to 34 s each on 16 vCPUs (AMD EPYC).", "RPBE single point on a slab in our DFT code, with a search for lower electronic states, 2 runs (99 to 102 atoms): 22 to 55 s each on 16 vCPUs (AMD EPYC).", "rev-vdW-DF2 force constants of an adsorbate by finite differences in our DFT code (102 atoms): 389 s on 16 vCPUs (Intel Xeon)."]}